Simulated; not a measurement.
{"formula": "YScNiPt", "space_group": "F-43m", "property": "Bader charges", "method": {"name": "r²SCAN, with Bader's analysis of the density", "program": "our DFT code", "known_error": "In our tests on over 100 crystals, our DFT code's and VASP's mean charges of an element differed by 0.01 e in the median, and by about 0.3 e at most, in perchlorates, where our DFT code's match a calculation with all the electrons."}, "notes": ["A Bader charge is not an oxidation state: in a salt it's usually smaller, and in an alloy it also counts how the atoms share the space.", "Our own script averages the atoms' charges, and gives any maximum of the density on a bond between two like atoms of a non-metal or metalloid to those atoms.", "Electrons between the atoms, as in an electride, count as an atom's unless the density has a maximum there.", "The values leave out spin–orbit coupling."], "values": {"mean_charges_e": {"Y": 1.65, "Sc": 1.58, "Ni": -1.11, "Pt": -2.12}, "mean_basin_volumes_Å3": {"Y": 14.1, "Sc": 11.2, "Ni": 20.2, "Pt": 28.6}}, "structure": {"cell": {"a": 6.668}, "sites": [["Y", "4a", 0, 0, 0], ["Sc", "4b", 0.5, 0.5, 0.5], ["Ni", "4c", 0.25, 0.25, 0.25], ["Pt", "4d", 0.75, 0.75, 0.75]], "relaxed_in": "r²SCAN", "starting_structure": "a calculated one from the Alexandria database"}, "ground_state": {"method": "r²SCAN", "program": "our DFT code", "energy_above_hull_meV_per_atom": 103, "magnetic_order": "none"}, "run_times": {"this_property": ["Our DFT code, r²SCAN single point with Bader charges (4 atoms, 14×14×14 k-mesh): 8 s on 4 vCPUs (AMD EPYC)."]}}